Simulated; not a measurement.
{"formula": "BaSrGa4O8", "space_group": "P-31m", "property": "spin–orbit splittings at the band edges", "method": {"name": "r²SCAN with spin–orbit coupling", "program": "dft", "known_error": "In our tests on 11 semiconductors with no atom heavier than tellurium, r²SCAN's split-off energies were typically 5% under the measured ones (in Carrier and Wei, arXiv:cond-mat/0403409), while its gaps are usually too narrow, and its spin splittings have had only one test against measurement (Sakano et al., arXiv:1205.3005)."}, "notes": ["The bands, and so the gap, were made self-consistent with spin–orbit coupling, with no atom moved.", "The crystal has an inversion, which with time reversal keeps every level twofold, so no band's spins are split.", "The remaining notes are on the crystal's structure and ground state.", "The gap in r²SCAN is typically 20 to 30% too narrow, by our tests."], "structure": {"cell": {"a": 5.382, "c": 8.126}, "sites": [["Ba", "1a", 0, 0, 0], ["Sr", "1b", 0, 0, 0.5], ["Ga", "4h", "1/3", "2/3", 0.2246], ["O", "2c", "1/3", "2/3", 0], ["O", "6k", 0.345, 0, 0.2909]], "relaxed_in": "r²SCAN", "starting_structure": "a calculated one from the Open Quantum Materials Database"}, "values": {"r²SCAN_gap_without_the_coupling_eV": 3.49, "r²SCAN_gap_with_the_coupling_eV": 3.49, "valence_top_at": "Γ", "conduction_bottom_at": "Γ", "valence_spin_splitting_meV": 0, "valence_spin_splitting_coefficient_α_eV_Å": 0, "conduction_spin_splitting_meV": 0, "conduction_spin_splitting_coefficient_α_eV_Å": 0}, "ground_state": {"method": "r²SCAN", "program": "dft", "energy_above_hull_meV_per_atom": 15, "magnetic_order": "none"}, "notes_on_the_results": {"notes": ["Without the coupling, neither edge is a threefold level that lies clear of the other bands, so no split-off energy is given.", "The remaining notes are on the crystal's structure and ground state.", "The crystal lies 15 meV per atom above another structure of this formula, one from OQMD in space group Imm2."]}, "run_times": {"this_property": ["r²SCAN+SOC single point with band energies (14 atoms, 48 k-points, with a search for the band edges over many further k-points): 12 s on 16 vCPUs (AMD EPYC)."]}}